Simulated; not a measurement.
{"formula": "CuBr", "space_group": "F-43m", "property": "a first look at the phonon spectrum and its stability", "method": {"name": "harmonic phonons in a learned potential, starting from the crystal as relaxed in r²SCAN", "program": "the learned potential PET-OMAD", "settings": {"potential": "PET-OMAD"}, "run_in": "PET-OMAD", "by_quantity": ["standard entropy: PET-OMAD, harmonic, on a structure that the potential relaxed and DFT didn't, at 298 K", "heat capacity: PET-OMAD, harmonic, at constant volume, on a structure that the potential relaxed and DFT didn't, at 298 K", "highest phonon at Γ without LO–TO splitting: PET-OMAD, harmonic, on a structure that the potential relaxed and DFT didn't"], "in_general": "The potential, and not DFT, relaxes the crystal. Force constants come from moving each atom in a supercell. A potential has no electric fields or spins, so the LO–TO splitting is missing. In PET-MAD, 14 of 217 non-magnetic crystals known at room temperature have imaginary modes, and nine in ten of the stable ones' entropies lie within 8% of measured ones (CRC Handbook; Robie and Hemingway, 1995). The potential gives the forces, and no DFT is run. Our own scripts relax the crystal, and find the force constants and frequencies at the calculated wavevectors. phonopy interpolates, and the scripts sum over its modes."}, "notes": ["Dispersion: every mode's frequency in cm⁻¹ along three lines from Γ, in the reciprocal axes of the conventional cell, up to the wave that doubles the primitive cell. A point with * is interpolated."], "structure": {"cell": {"a": 5.656}, "sites": [["Cu", "4a", 0, 0, 0], ["Br", "4c", 0.25, 0.25, 0.25]], "relaxed_in": "r²SCAN", "starting_structure": "a measured one from the Crystallography Open Database"}, "values": {"has_no_imaginary_phonon_by_a_learned_potential": true, "lowest_optical_phonon_at_Γ_(negative_if_imaginary)_by_a_learned_potential_in_cm⁻¹": 143, "highest_phonon_at_Γ_without_the_LO_shift_by_a_learned_potential_in_cm⁻¹": 143, "lowest_phonon_among_the_waves_that_double_the_cell_(negative_if_imaginary)_by_a_learned_potential_in_cm⁻¹": 30, "most_imaginary_phonon_(negative_or_0_if_there_is_none)_by_a_learned_potential_in_cm⁻¹": 0, "top_of_the_phonon_spectrum_by_a_learned_potential_in_cm⁻¹": 180, "mean_phonon_frequency_by_a_learned_potential_in_cm⁻¹": 112, "ratio_of_the_lowest_phonon_gap's_upper_edge_to_its_lower_(1_if_there_is_no_gap)_by_a_learned_potential": 1.15, "zero-point_energy_by_a_learned_potential_in_meV_per_atom": 20.8, "vibrational_entropy_at_298_K_by_a_learned_potential_in_J/(K·mol_of_atoms)": 45.8, "harmonic_heat_capacity_at_298_K_by_a_learned_potential_in_J/(K·mol_of_atoms)": 24.2}, "notes_on_the_results": {"notes": ["Harmonic phonons in the learned potential PET-OMAD, which learned PBEsol, from moving each atom in a supercell at least 19 Å across. The potential itself relaxed the crystal, to 21.78 Å³ per atom, and every value here is for that structure, which DFT didn't relax. The potential has no electric fields, so a polar insulator's LO–TO splitting is missing, and the top of its spectrum may be too low.", "Stability: no mode is imaginary at the wavevectors that were calculated, and the interpolation finds none between them, though it can miss a weak instability to a uniform strain.", "At Γ the optical modes are at 143 (×3) cm⁻¹. The whole spectrum's top is 180 cm⁻¹.", "On the zone's boundary, where a wave doubles the cell, the lowest mode at each point is 30 cm⁻¹ at L and 37 cm⁻¹ at X. The softest has 57% of its kinetic energy on Cu and 43% on Br, and moves the atoms mostly across the wavevector. Cu moves furthest.", "Branches, with each element's share of their kinetic energy: 3 from 0 to 124 cm⁻¹ (68% Cu, 32% Br); 3 from 143 to 180 cm⁻¹ (68% Br, 32% Cu). The gap between them is 19 cm⁻¹ wide, and the frequency of its upper edge is 1.15 times that of its lower edge.", "The mean frequency is 112 cm⁻¹. By element it is 96 for Cu and 128 for Br. At 298 K the root-mean-square displacement along one axis is 0.209 Å for Cu and 0.158 Å for Br.", "The zero-point energy is 20.8 meV per atom, and the vibrational free energy, with it, is −62 meV per atom at 298 K, −235 at 600 K and −525 at 1000 K. At 298 K the entropy is 45.8 and the heat capacity at constant volume 24.2 J/(K·mol of atoms), which is 97% of 3R. These leave out anharmonicity, thermal expansion and any part of the electrons or spins.", "Along (ζ, 0, 0), ζ = 0: 0 (×3), 143 (×3); ζ = 1/4*: 25 (×2), 48, 148 (×2), 154; ζ = 1/2: 35 (×2), 89, 157 (×2), 164; ζ = 3/4*: 37 (×2), 116, 165, 167 (×2); ζ = 1: 37 (×2), 123, 166, 171 (×2).", "Along (ζ, ζ, 0), ζ = 0: as above; ζ = 1/4: 19, 33, 69, 146, 151, 165; ζ = 1/2: 31, 44, 107, 156, 162, 175; ζ = 3/4: 36, 42, 122, 162, 167, 178; ζ = 1: 37 (×2), 123, 166, 171 (×2).", "Along (ζ, ζ, ζ), ζ = 0: as above; ζ = 1/8*: 17 (×2), 46, 145 (×2), 155; ζ = 1/4*: 26 (×2), 82, 150 (×2), 169; ζ = 3/8*: 29 (×2), 102, 154 (×2), 176; ζ = 1/2: 30 (×2), 107, 156 (×2), 180."]}, "run_times": {"this_calculation": ["The learned potential PET-OMAD, relaxation, and finite-displacement phonons in a supercell (256 atoms, 12 displacements): 10 s on 4 vCPUs (AMD EPYC).", "phonopy, phonon spectrum and thermal properties from given force constants (2 atoms): 2 s on 4 vCPUs (AMD EPYC).", "phonopy, phonon dispersion from given force constants (2 atoms): 1 s on 4 vCPUs (AMD EPYC).", "Together these used 52 vCPU-seconds."]}}